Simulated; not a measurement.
{"formula": "Sc3Ru4Al", "space_group": "Pmmm", "property": "Bader charges", "method": {"name": "r²SCAN, with Bader's analysis of the density", "program": "our DFT code", "known_error": "In our tests on over 100 crystals, our DFT code's and VASP's mean charges of an element differed by 0.01 e in the median, and by about 0.3 e at most, in perchlorates, where our DFT code's match a calculation with all the electrons."}, "notes": ["Sites are numbered by element in the order of the structure's list, and are given only where an element's atoms differ by 0.05 e or more.", "A Bader charge is not an oxidation state: in a salt it's usually smaller, and in an alloy it also counts how the atoms share the space.", "Our own script averages the atoms' charges, and gives any maximum of the density on a bond between two like atoms of a non-metal or metalloid to those atoms.", "Electrons between the atoms, as in an electride, count as an atom's unless the density has a maximum there."], "values": {"mean_charges_e": {"Sc": 1.48, "Ru": -1.53, "Al": 1.66}, "charges_of_unlike_sites_e": {"Ru1": -1.48, "Ru2": -1.49, "Ru3": -1.57}, "mean_basin_volumes_Å3": {"Sc": 9.7, "Ru": 22.0, "Al": 7.1}}, "structure": {"cell": {"a": 3.178, "b": 4.399, "c": 8.884}, "sites": [["Sc", "1a", 0, 0, 0], ["Sc", "2r", 0, 0.5, 0.2589], ["Ru", "1f", 0.5, 0.5, 0], ["Ru", "1h", 0.5, 0.5, 0.5], ["Ru", "2s", 0.5, 0, 0.2633], ["Al", "1c", 0, 0, 0.5]], "relaxed_in": "r²SCAN", "starting_structure": "a calculated one from the Alexandria database"}, "ground_state": {"method": "r²SCAN", "program": "our DFT code", "energy_above_hull_meV_per_atom": 11, "magnetic_order": "none"}, "run_times": {"this_property": ["Our DFT code, r²SCAN single point with Bader charges (8 atoms, 704 k-points): 26 s on 4 vCPUs (AMD EPYC)."]}}